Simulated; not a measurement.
{"formula": "Rb2LiGeI5", "space_group": "Cmc2_1", "property": "relaxed structure and formation energy", "method": {"name": "r²SCAN+rVV10", "program": "our DFT code"}, "notes": ["The values with spin–orbit coupling rest on a further run, with no atom moved. All the others leave it out. In our tests on six compounds, our DFT code and VASP differed by 0.01 eV per atom on average in the coupling's effect on the formation energy.", "The hull is built from a list of measured and predicted phases of these elements, in the same method. Most of those were relaxed by a learned potential and then loosely by DFT, which in a few left the potential's cell as it was.", "A label such as Rb1 counts that element's sites, in the structure's order.", "The formation energy is relative to bcc Rb, bcc Li, diamond Ge and solid I₂.", "Our list of phases has no other structure of this formula, so none was compared.", "The gap of a halide in r²SCAN+rVV10 is typically 25 to 35% too narrow, by our tests.", "With spin–orbit coupling a gap in r²SCAN+rVV10 is usually too narrow, so it needn't be nearer the real one than the gap without."], "caution": "Some of these results are doubtful; see the notes after them.", "values": {"formation_energy_eV_per_atom": -1.166, "energy_above_hull_meV_per_atom": 17, "cohesive_energy_eV_per_atom": 2.79, "band_gap_eV": 2.37, "gap_is_direct": false, "least_direct_gap_eV": 2.55, "density_g_per_cm3": 4.22, "volume_Å3_per_atom": 38.74, "magnetic_order": "none", "formation_energy_with_spin_orbit_eV_per_atom": -1.152, "band_gap_with_spin_orbit_eV": 2.24, "least_direct_gap_with_spin_orbit_eV": 2.28, "dimensions_of_bonding": 3, "is_polar": true, "nearest_neighbours_Å": {"Li–I": 2.67, "Ge–I": 2.87, "Rb–I": 3.54}, "neighbours": {"Rb1": "8 I at 3.54 to 4.11 Å", "Rb2": "8 I at 3.54 to 3.91 Å", "Li": "4 I (1 at 2.67, 2 at 2.73 and 1 at 2.90 Å) [LiI₄ tetrahedron, angles 100 to 117°]", "Ge": "6 I at 2.87 to 3.18 Å [GeI₆ octahedron, uneven bonds, angles 84 to 98°]", "I1": "2 Li at 2.73 Å (114° apart), 1 Ge at 3.18 Å and 2 Rb at 3.91 and 3.97 Å", "I2": "2 Ge at 3.04 Å (98° apart) and 3 Rb (1 at 3.67 and 2 at 3.69 Å)", "I3": "1 Li at 2.90 Å, 2 Ge at 3.10 Å and 3 Rb (1 at 3.84 and 2 at 4.11 Å)", "I4": "1 Ge at 2.87 Å and 4 Rb at 3.68 Å", "I5": "1 Li at 2.67 Å and 4 Rb at 3.54 Å"}, "shortest_distances_of_other_pairs_Å": {"Li–Ge": 3.95}, "lowest_mixture_of_other_formulas": [{"formula": "RbGeI3", "space_group": "P2_12_12_1", "share_of_atoms": 0.556, "formation_energy_eV_per_atom": -0.89, "structure_is_from": "the Materials Project"}, {"formula": "Rb2LiI3", "space_group": "Pnma", "share_of_atoms": 0.333, "formation_energy_eV_per_atom": -1.609, "structure_is_from": "Alexandria"}, {"formula": "LiI", "space_group": "Fm-3m", "share_of_atoms": 0.111, "formation_energy_eV_per_atom": -1.365, "structure_is_from": "the Materials Project"}], "energy_above_that_mixture_meV_per_atom": 17}, "structure": {"cell": {"a": 4.574, "b": 20.923, "c": 14.572}, "sites": [["Rb", "4a", 0, 0.1043, 0], ["Rb", "4a", 0, 0.1288, 0.3808], ["Li", "4a", 0, 0.4339, 0.2334], ["Ge", "4a", 0, 0.2123, 0.6647], ["I", "4a", 0, 0.062, 0.6311], ["I", "4a", 0, 0.2784, 0.0278], ["I", "4a", 0, 0.3046, 0.3059], ["I", "4a", 0, 0.3486, 0.6857], ["I", "4a", 0, 0.4999, 0.39]], "relaxed_in": "r²SCAN+rVV10", "before_relaxation": {"source": "a calculated one from the Alexandria database", "space_group": "Cmc2_1", "cell": {"a": 4.639, "b": 21.437, "c": 15.344}, "sites": [["Rb", "4a", 0, 0.0945, 0], ["Rb", "4a", 0, 0.1255, 0.3691], ["Li", "4a", 0, 0.4271, 0.217], ["Ge", "4a", 0, 0.2184, 0.6424], ["I", "4a", 0, 0.0696, 0.6162], ["I", "4a", 0, 0.2704, 0.0082], ["I", "4a", 0, 0.2996, 0.2725], ["I", "4a", 0, 0.3515, 0.6739], ["I", "4a", 0, 0.4935, 0.368]]}}, "notes_on_the_results": {"notes": ["DFT reaches this structure both by itself and after a learned potential has taken the relaxation's first steps. No distortion of lower symmetry was looked for, except any that an order of spins or orbitals brings, so the crystal may be unstable against one.", "The crystal's relaxation moved far from the starting structure.", "Through its 4 I, Li shares edges with 2 Ge, and corners with 2 Li (Li–I–Li 114°). Through its 6 I, Ge shares edges with 2 Li and 2 Ge. That count leaves out Rb.", "No moments survive from a start with parallel spins.", "The band gap is indirect, from a point near k = (0.27, 1, 0.06) to the zone-boundary point k = (0, 1, 0). The least direct gap lies at the zone-boundary point k = (0, 1, 0). Here k is in the reciprocal axes of the conventional cell."], "on_the_method": {"known_error": "On compounds with a large volume per atom in our tests, it missed measured formation enthalpies by 0.06 eV per atom and volumes by 1.7% on average. Its competing phases and elements may have used any of our builds. Put on one zero, their energies agreed within 0.13 meV per atom in nine of ten, but about one magnetic run in fifty ended in another state."}}, "run_times": {"relaxation_and_ground_state": ["The learned potential PET-MAD, first guess at the structure, which DFT may not use (18 atoms): 16 s on 4 vCPUs (AMD EPYC).", "Our DFT code, r²SCAN+rVV10 single point, 2 runs (18 atoms, 20 k-points, spin-polarised): 28 to 32 s each on 16 vCPUs (Intel Xeon).", "Our DFT code, r²SCAN+rVV10 single point (18 atoms, 10 k-points): 29 s on 4 vCPUs (Intel Xeon).", "Our DFT code, r²SCAN+rVV10 relaxation, 3 runs (18 atoms): from 21 s (10 k-points, 6 steps) to 43 s (81 k-points, 2 steps) on 16 vCPUs (Intel Xeon), summing to 93 s.", "Our DFT code, r²SCAN+rVV10 single point with band energies, 3 runs (18 atoms, 20 k-points): from 18 s (bands at 15 k-points) to 28 s (bands at 28 k-points) on 16 vCPUs (Intel Xeon), summing to 68 s.", "Our DFT code, r²SCAN+rVV10+SOC single point with band energies, 2 runs (18 atoms, 10 k-points): 60 s (with a search for the band edges over many further k-points) and 73 s (bands at 10 k-points) on 16 vCPUs (Intel Xeon).", "Together these used 97 vCPU-minutes."]}}